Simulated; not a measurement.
{"formula": "ScZrAl", "space_group": "I4mm", "property": "Bader charges", "method": {"name": "r²SCAN, with Bader's analysis of the density", "program": "our DFT code", "known_error": "In our tests on over 100 crystals, our DFT code's and VASP's mean charges of an element differed by 0.01 e in the median, and by about 0.3 e at most, in perchlorates, where our DFT code's match a calculation with all the electrons."}, "notes": ["A Bader charge is not an oxidation state: in a salt it's usually smaller, and in an alloy it also counts how the atoms share the space.", "Our own script averages the atoms' charges, and gives any maximum of the density on a bond between two like atoms of a non-metal or metalloid to those atoms.", "Electrons between the atoms, as in an electride, count as an atom's unless the density has a maximum there."], "structure": {"cell": {"a": 3.188, "c": 12.377}, "sites": [["Sc", "2a", 0, 0, 0], ["Zr", "2a", 0, 0, 0.3171], ["Al", "2a", 0, 0, 0.6603]], "relaxed_in": "r²SCAN", "starting_structure": "a calculated one from the Alexandria database"}, "values": {"mean_charges_e": {"Sc": 1.19, "Zr": 0.01, "Al": -1.2}, "mean_basin_volumes_Å3": {"Sc": 13.6, "Zr": 23.9, "Al": 25.4}}, "ground_state": {"method": "r²SCAN", "program": "our DFT code", "energy_above_hull_meV_per_atom": 81, "magnetic_order": "none"}, "run_times": {"this_property": ["Our DFT code, r²SCAN single point with Bader charges (3 atoms, 3,456 k-points): 17 s on 4 vCPUs (AMD EPYC)."]}}